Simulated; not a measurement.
{"formula": "Mg6CoO8", "space_group": "Fm-3m", "property": "Bader charges", "method": {"name": "r²SCAN+U (U = 2.3 eV on Co), with Bader's analysis of the density", "program": "our DFT code", "known_error": "In our tests on over 100 crystals, our DFT code's and VASP's mean charges of an element differed by 0.01 e in the median, and by about 0.3 e at most, in perchlorates, where our DFT code's match a calculation with all the electrons."}, "notes": ["Sites are numbered by element in the order of the structure's list, and are given only where an element's atoms differ by 0.05 e or more.", "A Bader charge is not an oxidation state: in a salt it's usually smaller, and in an alloy it also counts how the atoms share the space.", "Our own script averages the atoms' charges, and gives any maximum of the density on a bond between two like atoms of a non-metal or metalloid to those atoms.", "The remaining notes are on the crystal's structure and ground state.", "In our tests on oxides, the gap in r²SCAN with a U missed measured ones by 0.5 eV on average, and was about as often too wide as too narrow.", "r²SCAN+U can choose the wrong magnetic order, or give one to a crystal that really has none."], "structure": {"cell": {"a": 8.338}, "sites": [["Mg", "24d", 0, 0.25, 0.25], ["Co", "4a", 0, 0, 0], ["O", "8c", 0.25, 0.25, 0.25], ["O", "24e", 0.2278, 0, 0]], "relaxed_in": "r²SCAN+U (U = 2.3 eV on Co)", "starting_structure": "a calculated one from the Alexandria database"}, "values": {"mean_charges_e": {"Mg": 1.75, "Co": 1.63, "O": -1.51}, "charges_of_unlike_sites_e": {"O1": -1.74, "O2": -1.44}, "mean_basin_volumes_Å3": {"Mg": 4.5, "Co": 6.6, "O": 13.9}}, "ground_state": {"method": "r²SCAN+U", "program": "our DFT code", "energy_above_hull_meV_per_atom": 0, "magnetic_order": "antiferromagnetic"}, "run_times": {"this_property": ["Our DFT code, r²SCAN+U single point with Bader charges (30 atoms, 160 k-points, spin-polarised): 60 s on 16 vCPUs (AMD EPYC)."]}}